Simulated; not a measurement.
{"formula": "Zr4AuZnC2", "space_group": "P-6m2", "property": "relaxed structure and formation energy", "method": {"name": "r²SCAN", "program": "dft", "known_error": "On alloys and other crystals with few anions or none in our tests, it missed measured formation enthalpies by 0.05 eV per atom and volumes by 1.5% on average. Its competing phases and elements may have used any of our builds. Put on one zero, their energies agreed within 0.13 meV per atom in nine of ten, but about one magnetic run in fifty ended in another state."}, "notes": ["A learned potential took the relaxation's first steps, and DFT finished it. No distortion of lower symmetry was looked for, except any that an order of spins or orbitals brings, so the crystal may be unstable against one.", "The values with spin–orbit coupling rest on a further run, with no atom moved. All the others leave it out.", "The hull is built from a list of measured and predicted phases of these elements, in the same method. Most of those were relaxed by a learned potential and then loosely by DFT, which in a few left the potential's cell as it was.", "In our tests the cohesive energies of 22 transition metals missed by 0.4 eV per atom on average, and a compound carries its elements' errors in proportion.", "The states at the Fermi level are averaged over about 0.1 eV.", "A label such as Zr1 counts that element's sites, in the structure's order.", "Our list of phases has no other structure of this formula, so none was compared."], "structure": {"cell": {"a": 3.326, "c": 14.218}, "sites": [["Zr", "2g", 0, 0, 0.3381], ["Zr", "2h", "1/3", "2/3", 0.1575], ["Au", "1a", 0, 0, 0], ["Zn", "1d", "1/3", "2/3", 0.5], ["C", "2i", "2/3", "1/3", 0.2491]], "relaxed_in": "r²SCAN", "before_relaxation": {"source": "a calculated one from the Open Quantum Materials Database", "space_group": "P-6m2", "cell": {"a": 3.331, "c": 14.319}, "sites": [["Zr", "2g", 0, 0, 0.3391], ["Zr", "2h", "1/3", "2/3", 0.1596], ["Au", "1a", 0, 0, 0], ["Zn", "1d", "1/3", "2/3", 0.5], ["C", "2i", "2/3", "1/3", 0.2504]]}}, "values": {"formation_energy_eV_per_atom": -0.672, "energy_above_hull_meV_per_atom": 100, "cohesive_energy_eV_per_atom": 6.03, "band_gap_eV": 0.0, "states_at_fermi_level_per_eV_per_atom": 0.61, "unenhanced_sommerfeld_coefficient_mJ_per_K2_per_mol_of_atoms": 1.43, "density_g_per_cm3": 7.94, "volume_Å3_per_atom": 17.03, "magnetic_order": "none", "formation_energy_with_spin_orbit_eV_per_atom": -0.678, "band_gap_with_spin_orbit_eV": 0.0, "states_at_fermi_level_with_spin_orbit_per_eV_per_atom": 0.67, "dimensions_of_bonding": 3, "is_polar": false, "nearest_neighbours_Å": {"Zr–C": 2.3, "Zr–Au": 2.95, "Zr–Zn": 3.0}, "neighbours": {"Zr1": "3 C at 2.30 Å, 3 Zn at 3.00 Å and 9 Zr (3 at 3.21 and 6 at 3.33 Å)", "Zr2": "3 C at 2.32 Å, 3 Au at 2.95 Å and 9 Zr (3 at 3.21 and 6 at 3.33 Å)", "Au": "6 Zr at 2.95 Å and 6 Au at 3.33 Å [anticuboctahedron]", "Zn": "6 Zr at 3.00 Å and 6 Zn at 3.33 Å [anticuboctahedron]", "C": "6 Zr (3 at 2.30 and 3 at 2.32 Å) [CZr₆ octahedron]"}, "lowest_mixture_of_other_formulas": [{"formula": "Zr2AuC", "space_group": "Cmcm", "share_of_atoms": 0.4, "formation_energy_eV_per_atom": -0.834, "structure_is_from": "OQMD"}, {"formula": "Zr3Zn3C", "space_group": "Fd-3m", "share_of_atoms": 0.292, "formation_energy_eV_per_atom": -0.565, "structure_is_from": "the Materials Project"}, {"formula": "Zr6C5", "space_group": "C2/m", "share_of_atoms": 0.183, "formation_energy_eV_per_atom": -0.975, "structure_is_from": "Alexandria"}, {"formula": "Zr3AuC", "space_group": "Cmcm", "share_of_atoms": 0.125, "formation_energy_eV_per_atom": -0.756, "structure_is_from": "OQMD"}], "energy_above_that_mixture_meV_per_atom": 100}, "notes_on_the_results": {"notes": ["Through its 3 C, each Zr shares edges with 3 Zr, and corners with 9 Zr (Zr–C–Zr 92 to 179°). That count leaves out Au and Zn.", "The formation energy is relative to ω-Zr (lower in r²SCAN than its usual form), fcc Au, hcp Zn and graphite.", "No lower state came from starting with parallel or opposed spins."]}, "run_times": {"relaxation_and_ground_state": ["The learned potential PET-MAD, first guess at the structure, which DFT may not use (8 atoms): 15 s on 4 vCPUs (AMD EPYC).", "r²SCAN single point, 10 runs (8 atoms): from 7 s (324 k-points, light settings) to 21 s (900 k-points) on 4 vCPUs, summing to 2.2 min.", "r²SCAN single point, 3 runs (16 atoms, spin-polarised, light settings): from 10 s (162 k-points) to 53 s (288 k-points) on 16 vCPUs, summing to 99 s.", "r²SCAN relaxation (8 atoms, 363 k-points, 5 steps): 11 s on 4 vCPUs (AMD EPYC).", "r²SCAN relaxation (8 atoms, 900 k-points, 5 steps): 14 s on 16 vCPUs (AMD EPYC).", "r²SCAN single point with band energies (8 atoms, 432 k-points, bands at 150 k-points): 22 s on 4 vCPUs (AMD EPYC).", "r²SCAN single point with density of states (8 atoms, 162 k-points, 1,296-point k-mesh for the density of states): 14 s on 4 vCPUs (AMD EPYC).", "r²SCAN+SOC single point with density of states (8 atoms, 162 k-points, 1,296-point k-mesh for the density of states): 15 s on 16 vCPUs (AMD EPYC).", "Together these used 47 vCPU-minutes."]}}